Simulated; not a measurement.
{"material": "amorphous Si₅₄Al₂₈Ge₁₈ oxide", "nominal_atomic_percent": {"Al": 9.79, "Ge": 6.29, "O": 65.03, "Si": 18.88}, "how_its_cells_were_made": "The learned potential PET-MAD-S 1.6 cooled 6 melts of about 101 atoms (starting temperature 3900 to 4500 K) at 86 to 99 K/ps, with its pressure corrected to DFT's, to 45% of their starting temperature, and then to 300 K in a few ps. VASP, in r²SCAN+rVV10 without spin, then relaxed each glass's atoms and volume at 0 K. Springs kept the hot anions from pairing. So fast a quench leaves more disorder than a real glass has, and the composition may really crystallise or unmix.", "cell": "Number 2 of 6. One cell's values scatter about the glass's.", "atoms_in_the_cell": {"Al": 10, "Ge": 6, "O": 65, "Si": 19}, "structure": {"method": "A learned potential's quench, last relaxed in r²SCAN+rVV10 by our DFT code.", "cubic_cell_side_angstrom": 11.081, "positions_angstrom": {"Al": [[10.52, 4.49, 2.08], [10.56, 7.87, 6.25], [0.71, 9.11, 3.55], [5.77, 6.9, 10.39], [8.6, 2.48, 2.04], [3.1, 6.99, 10.54], [0.08, 7.54, 9.37], [5.01, 4.85, 3.91], [5.82, 1.77, 1.02], [5.61, 2.57, 6.45]], "Ge": [[8.15, 0.56, 10.34], [8.76, 0.47, 4.45], [7.4, 4.89, 6.86], [4.16, 10.91, 3.41], [1.53, 10.23, 8.68], [6.0, 8.64, 3.45]], "O": [[6.53, 5.34, 3.19], [6.87, 2.75, 2.43], [4.75, 7.73, 2.61], [2.7, 10.91, 9.85], [5.13, 0.4, 0.06], [2.76, 7.95, 0.77], [4.33, 7.7, 9.42], [10.74, 2.49, 7.38], [7.11, 6.02, 9.89], [0.45, 7.14, 7.54], [5.59, 0.86, 6.75], [0.38, 9.23, 9.49], [8.5, 7.73, 1.04], [4.39, 5.83, 11.06], [10.41, 6.02, 1.32], [9.64, 0.67, 5.94], [1.7, 6.59, 9.52], [0.23, 3.44, 9.8], [9.28, 1.18, 2.99], [5.0, 10.19, 8.64], [8.31, 10.07, 11.02], [7.17, 1.24, 4.67], [10.63, 8.48, 2.43], [8.98, 4.12, 2.96], [8.7, 5.43, 7.86], [6.97, 9.48, 2.25], [10.03, 3.04, 1.02], [0.69, 0.04, 7.45], [4.83, 8.11, 6.86], [7.06, 9.73, 6.91], [0.94, 4.36, 2.87], [8.89, 7.99, 6.49], [5.5, 3.15, 4.71], [8.93, 6.66, 3.38], [9.77, 6.69, 9.78], [8.11, 5.06, 5.28], [2.57, 3.95, 0.82], [5.94, 5.83, 7.25], [6.82, 7.91, 4.83], [4.44, 1.66, 9.04], [7.24, 0.47, 8.86], [5.11, 3.22, 0.43], [0.83, 10.86, 3.35], [3.08, 0.53, 4.54], [3.55, 4.09, 9.49], [2.65, 9.13, 7.88], [2.07, 2.08, 2.76], [3.65, 10.08, 1.99], [5.16, 1.19, 2.76], [9.6, 1.48, 9.97], [0.9, 1.66, 5.23], [3.66, 4.25, 3.07], [7.03, 3.25, 7.13], [2.26, 8.33, 3.35], [6.21, 8.4, 11.07], [5.25, 9.95, 4.35], [0.31, 8.76, 5.18], [8.82, 4.13, 10.12], [2.06, 2.32, 8.3], [4.16, 3.33, 7.03], [3.17, 6.25, 7.29], [8.44, 9.85, 4.57], [4.51, 6.03, 5.05], [7.57, 1.6, 0.55], [1.12, 4.67, 7.66]], "Si": [[3.57, 2.88, 8.42], [1.63, 1.02, 3.92], [9.69, 7.27, 2.04], [6.34, 10.93, 7.68], [11.07, 1.17, 6.48], [7.48, 8.94, 0.79], [8.6, 5.62, 9.47], [4.18, 8.76, 8.16], [9.91, 3.01, 10.46], [2.32, 3.67, 2.44], [1.72, 6.12, 7.89], [4.65, 6.49, 6.54], [0.74, 3.23, 8.29], [6.21, 2.08, 3.72], [8.05, 5.32, 3.7], [7.8, 8.88, 5.71], [4.26, 0.29, 9.83], [3.31, 8.46, 2.19], [3.95, 4.19, 11.07]]}}, "density": {"method": "The volume that VASP's r²SCAN+rVV10 gave after the learned potential's quench.", "known_error": "It was 4% from the measured density (root mean square) in 45 oxide glasses and dense films.", "g_per_cm3": 2.78}, "thermal_conductivity": {"method": "Calculated by the harmonic theory of Allen and Feldman, in r²SCAN+rVV10 without spin, by our plane-wave PAW DFT code. That relaxed the cell's atoms again at its volume, to 0.003 eV/Å, and found its force constants by perturbation theory, at 500 eV and Γ. They were interpolated to 4×4×4 wavevectors, with the long-ranged forces of the Born charges. A mode's diffusivity sums its couplings to the others by the heat flux, and we gave that sum's delta function a Gaussian's standard deviation of 1.4 meV, which is four spacings of the lower half of the modes. The modes have Bose–Einstein statistics, and the structure is frozen at every temperature. Anharmonicity, the long free paths of sound waves, any electrons' heat and a film's interfaces are left out.", "known_error": "It usually reads low, and it failed its check on films. For about 55 bulk oxide glasses at room temperature, it gave a median 0.8 of the measured value, and 0.65 to 1.1 for eight in ten. About a quarter of those were measured as diffusivities, which we multiplied by our own heat capacities. For 19 oxide and nitride films the median was 0.8 too, but that range was 0.5 to 1.6, and it predicted the changes between one laboratory's films no better than assuming none. In–Zn and In–Ga–Zn oxides read 0.45 to 0.75, and no oxide of Hf or Zr could be checked. Other temperatures are nearly unchecked, and the cold values can be much lower still, as Si₃N₄'s was at 100 K.", "at_300_k_w_per_m_k": 0.863, "along_x_y_and_z_at_300_k_w_per_m_k": [0.942, 0.862, 0.786], "by_temperature_w_per_m_k": {"100 K": 0.434, "150 K": 0.604, "200 K": 0.72, "250 K": 0.803, "300 K": 0.863, "400 K": 0.946, "500 K": 0.997, "600 K": 1.03}}, "dielectric_response": {"method": "Perturbation theory in r²SCAN+rVV10 by our DFT code, on a shifted 2×2×2 mesh, with the ions' part from the harmonic modes at Γ. One soft mode can dominate that part in a cell.", "known_error": "These weren't themselves checked against measurements. In 356 oxide cells both constants were a median 2% above those of a method in VASP, whose static constant erred by about 25% against measured oxides. That one was 1.6 to 1.8 times too high for five of nine films with much La or Zr, and only 0.4 to 0.6 of the four highest measured constants, those of Nb₂O₅, SrTa₂O₆, LaLuO₃ and a bismuth borate.", "electronic_dielectric_constant": 2.43, "static_dielectric_constant": 5.05, "mean_born_charges_e": {"Al": 2.71, "Ge": 3.2, "O": -1.66, "Si": 3.23}}, "run_times": ["r²SCAN+rVV10 relaxation, perturbation theory with a field and Allen–Feldman sums in our DFT code (100 atoms): 408 s on 16 vCPUs (AMD EPYC)."]}